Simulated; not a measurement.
{"formula": "Mn3F8·12H2O", "space_group": "P-1", "property": "Bader charges", "method": {"name": "r²SCAN+U+rVV10 (U = 1.7 eV on Mn), with Bader's analysis of the density", "program": "our DFT code", "known_error": "In our tests on over 100 crystals, our DFT code's and VASP's mean charges of an element differed by 0.01 e in the median, and by about 0.3 e at most, in perchlorates, where our DFT code's match a calculation with all the electrons."}, "notes": ["Sites are numbered by element in the order of the structure's list, and are given only where an element's atoms differ by 0.05 e or more.", "A Bader charge is not an oxidation state: in a salt it's usually smaller, and in an alloy it also counts how the atoms share the space.", "Our own script averages the atoms' charges, and gives any maximum of the density on a bond between two like atoms of a non-metal or metalloid to those atoms.", "The remaining notes are on the crystal's structure and ground state.", "In our tests on oxides of divalent Mn or Ni, the gap in r²SCAN with a U was mostly too narrow, by up to 1.8 eV.", "r²SCAN+U+rVV10 can choose the wrong magnetic order, or give one to a crystal that really has none."], "caution": "The crystal's structure or ground state is in some doubt; see the notes after the results.", "values": {"mean_charges_e": {"Mn": 1.89, "O": -1.28, "H": 0.65, "F": -0.73}, "charges_of_unlike_sites_e": {"Mn1": 1.63, "Mn2": 2.02}, "mean_basin_volumes_Å3": {"Mn": 8.5, "O": 18.1, "H": 1.7, "F": 15.2}}, "structure": {"cell": {"a": 6.074, "b": 8.843, "c": 9.198, "alpha": 109.81, "beta": 102, "gamma": 108.95}, "sites": [["Mn", "1a", 0, 0, 0], ["Mn", "2i", 0.1467, 0.6919, 0.3773], ["O", "2i", 0.0435, 0.943, 0.7618], ["O", "2i", 0.1778, 0.2883, 0.0657], ["O", "2i", 0.2317, 0.4231, 0.6228], ["O", "2i", 0.3439, 0.0016, 0.1098], ["O", "2i", 0.417, 0.7033, 0.0251], ["O", "2i", 0.4803, 0.2187, 0.6533], ["H", "2i", 0.0201, 0.0066, 0.3074], ["H", "2i", 0.0974, 0.3234, 0.987], ["H", "2i", 0.1179, 0.8715, 0.7033], ["H", "2i", 0.1868, 0.365, 0.1754], ["H", "2i", 0.2376, 0.4552, 0.5316], ["H", "2i", 0.2648, 0.594, 0.956], ["H", "2i", 0.3269, 0.3524, 0.6241], ["H", "2i", 0.3558, 0.0967, 0.5786], ["H", "2i", 0.3814, 0.8979, 0.0709], ["H", "2i", 0.4663, 0.0859, 0.2199], ["H", "2i", 0.4585, 0.304, 0.0263], ["H", "2i", 0.4968, 0.7608, 0.2306], ["F", "2i", -0.0059, 0.3943, 0.8499], ["F", "2i", 0.1356, 0.909, 0.4122], ["F", "2i", 0.1751, 0.4819, 0.3515], ["F", "2i", 0.2892, 0.7789, 0.6037]], "relaxed_in": "r²SCAN+U+rVV10 (U = 1.7 eV on Mn)", "starting_structure": "a calculated one from the Materials Project"}, "ground_state": {"method": "r²SCAN+U+rVV10", "program": "our DFT code", "energy_above_hull_meV_per_atom": 0, "magnetic_order": "ferromagnetic", "kind_of_order_is_decided_in_this_method": false}, "notes_on_the_results": {"notes": ["The remaining notes are on the crystal's structure and ground state.", "The magnetic order is undecided, since the lowest states are too close to rank with confidence."]}, "run_times": {"this_property": ["Our DFT code, r²SCAN+U+rVV10 single point with Bader charges (47 atoms, 120 k-points, spin-polarised): 93 s on 16 vCPUs (AMD EPYC)."]}}